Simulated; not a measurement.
{"formula": "ZnBeO2", "space_group": "I-42d", "property": "spin–orbit splittings at the band edges", "method": {"name": "r²SCAN with spin–orbit coupling", "program": "dft", "known_error": "In our tests on 11 semiconductors with no atom heavier than tellurium, r²SCAN's split-off energies were typically 5% under the measured ones (in Carrier and Wei, arXiv:cond-mat/0403409), while its gaps are usually too narrow, and its spin splittings have had only one test against measurement (Sakano et al., arXiv:1205.3005)."}, "notes": ["The bands, and so the gap, were made self-consistent with spin–orbit coupling, with no atom moved.", "The remaining notes are on the crystal's structure and ground state.", "The gap in r²SCAN is typically 20 to 30% too narrow, by our tests."], "values": {"r²SCAN_gap_without_the_coupling_eV": 3.37, "r²SCAN_gap_with_the_coupling_eV": 3.37, "valence_top_at": "Γ", "conduction_bottom_at": "Γ", "valence_spin_splitting_meV": 0, "valence_spin_splitting_coefficient_α_eV_Å": "under 0.05", "conduction_spin_splitting_meV": 0, "conduction_spin_splitting_coefficient_α_eV_Å": "under 0.05"}, "structure": {"cell": {"a": 4.255, "c": 7.917}, "sites": [["Zn", "4a", 0, 0, 0], ["Be", "4b", 0, 0, 0.5], ["O", "8d", 0.312, 0.25, 0.125]], "relaxed_in": "r²SCAN", "starting_structure": "a calculated one from the Materials Project"}, "ground_state": {"method": "r²SCAN", "program": "dft", "energy_above_hull_meV_per_atom": 43, "magnetic_order": "none"}, "notes_on_the_results": {"notes": ["Without the coupling, the valence edge at Γ has three levels within 203 meV. With it, the second pair of levels there lies 202 meV lower than the first, and the third 205 meV lower. The closest fit to one threefold level has a split-off energy of 3.8 meV. That doesn't count as a value, since unrelated levels can fit so small an energy by chance.", "Without the coupling, the conduction edge isn't a threefold level that lies clear of the other bands, so it gets no split-off energy.", "Spins at the valence edge: the band's two branches lie within 1 meV of each other. Near Γ they have no splitting that is linear in k, or one with a coefficient under 0.05 eV Å.", "Spins at the conduction edge: the band's two branches lie within 1 meV of each other. Near Γ they have no splitting that is linear in k, or one with a coefficient under 0.05 eV Å."]}, "run_times": {"this_property": ["r²SCAN+SOC single point with band energies (8 atoms, 128 k-points, with a search for the band edges): 11 s on 16 vCPUs (AMD EPYC)."]}}